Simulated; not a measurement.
{"formula": "BaFe12O19", "space_group": "P6_3/mmc", "property": "the optical frequencies, with the atoms that move in each", "method": {"name": "lattice dynamics at Γ, starting from the crystal as relaxed in PBE", "program": "our DFT code", "run_in": "PBE", "as_run": ["Our DFT code calculated the vibrations at Γ by perturbation theory in PBE, for the relaxed crystal, in its magnetic order."], "in_general": "The harmonic frequencies at the zone centre of the primitive cell are calculated in the ground state's own method and magnetic order, for a metal or an insulator. They leave out the longitudinal shift, anharmonicity and the rest of the zone, so they can't show that a crystal is stable. Against 15 or more crystals' measurements, r²SCAN's and HSE06's highest frequency was typically 2 or 3% off, more if soft. Our DFT code gives the force constants, or VASP the forces on displaced atoms, from which our own scripts take them. The scripts impose the crystal's symmetry and the acoustic sum rule, and find the modes.", "caveats": ["The ground state's runs didn't search the filling of the open d or f shell, so a state of lower energy, perhaps with a gap, may have been missed."]}, "notes": ["Our DFT code calculated the vibrations at Γ by perturbation theory in PBE, for the relaxed crystal, in its magnetic order."], "caution": "Some of these results are doubtful; see the notes after them.", "structure": {"cell": {"a": 5.874, "c": 23.253}, "sites": [["Ba", "2c", "1/3", "2/3", 0.25], ["Fe", "2a", 0, 0, 0], ["Fe", "2b", 0, 0, 0.25], ["Fe", "4f", "1/3", "2/3", 0.526], ["Fe", "4f", "1/3", "2/3", 0.6901], ["Fe", "12k", 0.1691, 0.3382, 0.1084], ["O", "4e", 0, 0, 0.1523], ["O", "4f", "1/3", "2/3", 0.0552], ["O", "6h", 0.8172, 0.6344, 0.25], ["O", "12k", 0.1587, 0.3174, 0.5519], ["O", "12k", 0.501, 0.002, 0.1506]], "relaxed_in": "PBE", "starting_structure": "a measured one from the Crystallography Open Database"}, "values": {"lowest_optical_vibration_at_Γ_in_cm⁻¹": -42, "highest_vibration_at_Γ_without_the_longitudinal_shift_in_cm⁻¹": 590}, "notes_on_the_results": {"notes": ["Optical vibrations at Γ in cm⁻¹, each with the element that has the largest share of its kinetic energy: 42i (95% Fe), 41i (92% Fe), 41 (×2, 71% Fe), 45 (×2, 49% Fe), 75 (×2, 76% Fe), 82 (×2, 63% Ba), 85 (69% Fe), 88 (79% Ba), 95 (×2, 58% Ba), 95 (93% Fe), 96 (93% Fe), 98 (95% Fe), 98 (96% Fe), 106 (82% Ba), 111 (×2, 86% Fe), 112 (×2, 74% Fe), 131 (62% Fe), 145 (×2, 88% Fe), 145 (×2, 92% Fe), 146 (×2, 86% Fe), 150 (×2, 94% Fe), 157 (×2, 75% Fe), 158 (×2, 73% Fe), 159 (×2, 91% Fe), 160 (×2, 92% Fe), 175 (76% Fe), 177 (89% Fe), 183 (97% O), 183 (97% O), 184 (92% Fe), 185 (×2, 72% Fe), 191 (×2, 75% Fe), 193 (×2, 68% Fe), 195 (85% Fe), 195 (85% Fe), 200 (80% Fe), 213 (×2, 60% O), 221 (×2, 64% O), 222 (×2, 65% Fe), 228 (×2, 87% O), 230 (×2, 52% O), 232 (×2, 73% O), 232 (74% Fe), 235 (99% O), 235 (99% O), 243 (×2, 83% O), 246 (×2, 93% O), 247 (×2, 91% O), 256 (×2, 75% O), 260 (64% O), 266 (85% Fe), 268 (×2, 68% Fe), 273 (100% O), 273 (100% O), 280 (71% Fe), 284 (×2, 61% Fe), 296 (54% Fe), 296 (74% Fe), 297 (×2, 60% Fe), 299 (66% Fe), 306 (78% Fe), 308 (72% O), 312 (×2, 81% O), 312 (×2, 53% O), 313 (×2, 86% O), 315 (×2, 72% Fe), 315 (59% Fe), 321 (55% Fe), 323 (×2, 72% O), 328 (62% O), 328 (×2, 64% Fe), 330 (×2, 73% O), 332 (×2, 84% O), 344 (×2, 94% O), 349 (×2, 92% O), 350 (×2, 89% O), 351 (×2, 89% O), 352 (×2, 89% O), 353 (×2, 89% O), 363 (77% O), 370 (79% O), 373 (96% O), 374 (96% O), 376 (96% O), 376 (96% O), 377 (69% O), 383 (58% O), 384 (57% O), 395 (×2, 89% O), 395 (×2, 90% O), 398 (×2, 84% O), 399 (×2, 85% O), 402 (58% O), 412 (73% O), 427 (81% O), 443 (93% O), 443 (84% O), 455 (90% O), 466 (×2, 90% O), 468 (×2, 96% O), 471 (×2, 89% O), 475 (×2, 96% O), 488 (×2, 88% O), 492 (×2, 90% O), 495 (87% O), 499 (87% O), 508 (86% O), 509 (×2, 88% O), 510 (×2, 86% O), 511 (87% O), 514 (×2, 87% O), 520 (×2, 88% O), 522 (×2, 94% O), 527 (×2, 93% O), 536 (×2, 85% O), 536 (×2, 86% O), 554 (93% O), 559 (93% O), 563 (96% O), 564 (96% O), 585 (97% O), 585 (97% O), 586 (97% O), 586 (98% O), 589 (98% O), 590 (98% O).", "The lowest frequency is too near zero to tell whether the crystal would distort, since for such a vibration a real one under 50 cm⁻¹ can't be told from an imaginary one.", "By site, the lowest vibration's kinetic energy is 94% Fe2.", "With an imaginary vibration, no element's frequency in step with its copies is given, nor the root mean square of all."], "on_the_method": {"caveats": ["The lowest frequency is too near zero to tell whether the crystal would distort, since for such a vibration a real one under 50 cm⁻¹ can't be told from an imaginary one."]}}, "run_times": {"this_calculation": ["Our DFT code, PBE DFPT Γ-point phonons with their ground state (64 atoms, 243 k-points, spin-polarised): 19 h on 32 vCPUs (AMD EPYC)."]}}